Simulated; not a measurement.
{"formula": "CsCrP2S7", "space_group": "C2", "property": "magnetic ordering temperature, exchange couplings and magnons", "method": {"name": "r²SCAN fit to collinear orders' energies, with a classical Monte Carlo", "program": "The DFT code and UppASD 6.0.2", "known_error": "On insulators in our tests, it came within a quarter of the measured ordering temperature for 8 of 17, and was mostly too high."}, "notes": ["The couplings are from the energies of collinear orders, with the relaxed crystal held. 10 runs were made, in cells of up to 22 atoms. The k-meshes have 18 to 24 points.", "The Curie–Weiss temperature is much rougher than an ordering temperature, and can have the wrong sign where couplings compete.", "A coupling's neighbours are the number of such pairs that an atom of its first site has, on average.", "With the same couplings, quantum spins S would have mean-field and Curie–Weiss temperatures (S + 1)/S times as large as these classical ones.", "For Cr, Mn, Fe and Ni, r²SCAN's couplings are about 1.2 to 2.2 times too strong (judging by Alaei et al., arXiv:2504.15764). Classical spins order too low, which partly hides that in the temperature.", "The remaining notes are on the crystal's structure and ground state.", "r²SCAN can choose the wrong magnetic order, or give one to a crystal that really has none."], "caution": "Some of these results are doubtful; see the notes after them.", "values": {"neel_temperature_K": 7.3, "mean_field_temperature_K": 21, "curie_weiss_temperature_K": -28, "model_keeps_the_order": true, "magnon_bandwidth_meV": 4.2, "fastest_magnon_speed_km_per_s": 3.1, "mean_spins_with_what_they_induce_μB": {"Cr": 3.0}, "chief_couplings": [{"pair": "Cr–Cr", "distance_Å": 6.48, "neighbours": 4, "spins": "opposed", "J_meV": -1.59}, {"pair": "Cr–Cr", "distance_Å": 8.63, "neighbours": 2, "spins": "parallel", "J_meV": -0.48}]}, "structure": {"cell": {"a": 8.635, "b": 9.656, "c": 6.95, "beta": 96.97}, "sites": [["Cs", "2a", 0, 0, 0], ["Cr", "2b", 0, 0.589, 0.5], ["P", "4c", 0.2007, 0.2411, 0.5715], ["S", "2b", 0, 0.1116, 0.5], ["S", "4c", 0.1419, 0.4149, 0.706], ["S", "4c", 0.1621, 0.618, 0.2425], ["S", "4c", 0.1805, 0.7591, 0.6606]], "relaxed_in": "r²SCAN", "starting_structure": "a measured one from the Crystallography Open Database"}, "ground_state": {"method": "r²SCAN", "program": "dft", "energy_above_hull_meV_per_atom": 0, "magnetic_order": "antiferromagnetic"}, "notes_on_the_results": {"notes": ["They are fitted to E = −Σ J e·e over pairs of unit vectors, so a positive J favours parallel spins. There are 4 couplings, out to 9.1 Å, which take in those of longer bonds. Of the couplings, 2 are too small to tell from none, and taken as none. The fit misses the energies by 0.03 meV per spin, where those energies span 6.4 meV per spin.", "All of one atom's couplings add up to: Cr +5.42 meV. In such a sum each counts as positive where it favours this order. In the model, parallel spins lie 6.4 meV per spin above this order, with the structure held.", "In the model this order is stable against every small turn, so no spiral, canting or other order lies lower.", "In one direction its order has next to no stiffness, since its layers or chains are hardly coupled or since couplings cancel, and a lone layer or chain of such spins never quite orders. So the Monte Carlo's figure is only an estimate: the temperature at which the order spreads across the finite sample that was simulated, or across one of its layers. Whether and where the real crystal orders would depend on its anisotropy and on quantum fluctuations, which are left out.", "The magnons are from linear spin-wave theory without anisotropy. The long waves' speed in the slowest direction couldn't be settled.", "The remaining notes are on the crystal's structure and ground state.", "Without a U, the gap in r²SCAN of a compound with moments on an open d shell can be several times too narrow."]}, "run_times": {"this_property": ["r²SCAN single point, 8 runs (22 atoms, spin-polarised): from 9 s (20 k-points) to 14 s (18 k-points) on 16 vCPUs (AMD EPYC), summing to 92 s.", "r²SCAN single point, 2 runs (22 atoms, 18 k-points, spin-polarised): 25 to 33 s each on 4 vCPUs (AMD EPYC).", "UppASD, classical Heisenberg Monte Carlo temperature scan with the model's ground state and spin waves (2 spins and 6 couplings per cell, supercells of some thousands of spins): 25 s on 16 vCPUs (AMD EPYC).", "Together these used 35 vCPU-minutes."]}}